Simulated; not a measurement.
{"formula": "In", "space_group": "I4/mmm", "property": "the elastic constants, and the bulk, shear and Young's moduli", "method": {"name": "small strains, starting from the crystal as relaxed in LAK", "program": "VASP 6.6.1", "run_in": "LAK", "as_run": ["VASP strained the relaxed crystal, in LAK."], "by_quantity": ["elastic constant C₁₁, elastic constant C₁₂, elastic constant C₁₃, elastic constant C₃₃, elastic constant C₄₄, elastic constant C₆₆: LAK; from a calculation that gave no moduli"], "in_general": "The cell is strained slightly along each independent direction, its atoms are relaxed, and the elastic constants are read from the stresses, in the ground state's own method and magnetic order. The moduli are Hill's means for a dense polycrystal at 0 K. They say how a perfect crystal gives at first, and nothing of when it yields or breaks. Our DFT code, VASP or ABINIT gives the forces and stresses, and our own scripts fit the constants to them. Outside our DFT code they also relax the atoms, and they correct VASP's stress for its cutoff."}, "notes": ["VASP strained the relaxed crystal, in LAK."], "caution": "Some of these results are doubtful; see the notes after them.", "structure": {"cell": {"a": 3.308, "c": 5.316}, "sites": [["In", "2a", 0, 0, 0]], "relaxed_in": "LAK", "starting_structure": "a measured one from the Crystallography Open Database"}, "values": {"bulk_modulus_in_GPa": null, "shear_modulus_in_GPa": null, "Young's_modulus_in_GPa": null}, "notes_on_the_results": {"notes": ["Elastic constants in GPa (atoms relaxed under strains of about 2%, x along a and y in the plane of a and b): C₁₁ = 42.3, C₁₂ = 18.8, C₁₃ = 23.1, C₃₃ = 24.9, C₄₄ = −1.5, C₆₆ = 7.6.", "The crystal is mechanically unstable, and has no moduli: the strain ε₄ lowers its energy. That strain's stiffness is so near zero that a small error could reverse this.", "The constants are rough, as the different strains' results disagree by up to 4 GPa."], "on_the_method": {"caveats": ["The crystal is mechanically unstable, and has no moduli: the strain ε₄ lowers its energy. That strain's stiffness is so near zero that a small error could reverse this.", "The constants are rough, as the different strains' results disagree by up to 4 GPa."]}}, "run_times": {"this_calculation": ["The learned potential PET-OMat, finite-difference Hessian to precondition DFT's relaxation, 4 runs (1 atom): 1 s each on 4 vCPUs (AMD EPYC), summing to 4 s.", "VASP, LAK relaxation in a fixed cell for the elastic constants (1 atom, 25×25×25 k-mesh, 1 step): 2.8 min on 32 vCPUs (AMD EPYC).", "VASP, LAK relaxation in a fixed cell for the elastic constants, 3 runs (1 atom, 25×25×25 k-mesh, 1 step): 3.3 to 7.2 min each on 16 vCPUs (AMD EPYC), summing to 14 min.", "Together these used 5.3 vCPU-hours."]}}